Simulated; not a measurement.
{"formula": "SrAg2BS4", "space_group": "I-42m", "property": "optical response and colour of a metal", "method": {"name": "r²SCAN", "program": "dft", "known_error": "In our tests on 21 metals, its reflectance near 633 nm missed the measured one by 4 percentage points in the median, but by 19 to 28 in copper, TiN and AuAl₂, and in an earlier test by 38 in VN."}, "notes": ["The spectrum is that of independent particles, without local fields or spin–orbit coupling. The free electrons' damping isn't calculated, but taken as 0.1 eV. The transitions between bands are smeared by 0.1 eV, and their lifetimes, which would smooth peaks and dips, are left out.", "A reflectance is a flat surface's at normal incidence, and the colour is that of its mirror reflection in daylight. They and ε are means over polarisations. The film is free-standing and has that mean ε, and the sunlight is AM1.5G. The sphere is far smaller than the wavelength, and a value for a range is a mean over photon energy. The dip is the lowest clear local minimum from 390 to 750 nm, and its place is only rough.", "r²SCAN puts the filled d bands of Ag too high, so any transitions from them begin too low, in a true metal by some tenths of an eV.", "The lowest plasmon is taken as the first energy at which ε₁ rises through zero with an ε₂ under 2, or under 5 if that zero is sharp. The strongest peak of energy loss can lie far higher. Over 8 eV ε₁ often grazes zero, so the plasmon can be many eV wide, and another zero could have counted. Its energy hasn't been tested against measurement."], "values": {"unscreened_plasma_energy_of_free_electrons_eV": 2.32, "least_unscreened_plasma_energy_over_polarisations_eV": 2.18, "polarisation_of_plasmon_and_onset": "none, as they are those of the mean ε", "lowest_plasmon_eV": 17.29, "interband_onset_eV": null, "reflectance_percent": {"450 nm": 16, "550 nm": 11, "633 nm": 11, "650 nm": 11}, "permittivity_at_633_nm": {"ε1": 3.2, "ε2": 1.5}, "dip_in_reflectance": {"wavelength_nm": 660, "reflectance_percent": 10}, "interband_ε2": {"0.5 eV": 13, "0.75 eV": 15, "1 eV": 8.3, "1.25 eV": 3.1, "1.5 eV": 2.4, "2 eV": 1.6, "3 eV": 0.44, "5 eV": 5.6}, "colour_CIELAB": {"L*": 40, "a*": 6, "b*": -10, "C*": 12}, "sunlight_absorbed_by_an_opaque_piece_percent": 75, "daylight_through_a_10_nm_film_percent": 86, "width_of_hyperbolic_range_eV": 0.0, "absorption_of_a_small_sphere_in_water_um2_per_um3": {"400 to 700 nm": 4.3, "700 to 1350 nm": 16}, "mean_interband_ε2_from_800_to_2500_nm": 8.3}, "structure": {"cell": {"a": 6.524, "c": 7.339}, "sites": [["Ag", "4d", 0, 0.5, 0.25], ["Sr", "2a", 0, 0, 0], ["B", "2b", 0, 0, 0.5], ["S", "8i", 0.1756, 0.1756, 0.3569]], "relaxed_in": "r²SCAN", "starting_structure": "a calculated one from the Alexandria database"}, "ground_state": {"method": "r²SCAN", "program": "dft", "energy_above_hull_meV_per_atom": 3, "magnetic_order": "none"}, "notes_on_the_results": {"notes": ["The free electrons' plasma energy is 2.32 eV (2.4 across c and 2.2 along c). The mean ε₁ first rises through zero at 1.37 eV, but with an ε₂ of 2.9 that is too damped to count as a plasmon. With such a loss a zero counts only if its width is under a fifth of its energy, and this one's width is 0.58 eV. The lowest zero that is sharp, or has little loss, is the plasmon at 17.29 eV. By axis, the lowest plasmons are: none under 8 eV (a zero at 0.59 eV is too damped) across c and 1.20 eV along c.", "Up to 8 eV, the mean ε₂ of the transitions between bands has local peaks of 16 at 0.7 eV, 4.6 at 3.9 eV, 8.0 at 5.2 eV and 8.0 at 6.3 eV. It is already over 1 at 0.3 eV, the lowest energy that is looked at, so no onset is given. But it falls under 1 higher up. Counting only energies below 5 eV, it stays there longest from 2.31 eV, and that stretch ends at 3.23 eV. A clear window, in which it stays under 1 just above the plasmon, is looked for only where the plasmon lies under 5 eV.", "Between 0.5 and 5 eV, a small sphere of it in water absorbs with its most prominent peak at 1.24 eV, where its cross-section for each volume is 24 μm² per μm³ and ε is −2.7 + 4.2i for the polarisation that absorbs most. The sphere's plasmon needs ε₁ near −3.5 and a small ε₂.", "From 1.20 eV to 1.42 eV, ε₁ is negative for one polarisation and positive for another, and that is the widest of several such stretches. But to count as hyperbolic it has to be larger in size than ε₂ in both, and no such range is 0.05 eV wide. Within that stretch it comes nearest at 1.29 eV, where ε is −1.7 + 3.9i across c and 0.74 + 1.6i along c."]}, "run_times": {"this_property": ["r²SCAN single point with independent-particle optics (8 atoms, 384 k-points, 192-point k-mesh for the optics, 89 bands, k·p interpolation between the k-points): 47 s on 4 vCPUs (AMD EPYC)."]}}